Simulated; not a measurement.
{"fragment": "SiH2F", "formula": "SiH2F", "face": "Rh(100)", "about": "Part of a network of reactions for the thermal atomic layer deposition of Rh on itself. The slab was cut from the crystal at rev-vdW-DF2's lattice (a = 3.811 Å), and is 7.6 Å thick, with its lowest 60% of atoms held. In rev-vdW-DF2 its surface energy is 14% above that of the lowest face that was tried, (111). In rev-vdW-DF2's tests of this slab with Cl, CO and an adatom, a finer k-mesh than the energies' moved an energy of adsorption by up to 0.01 eV (0.6%), a wider cell (where the site was the same) by 0.007 eV (0.4%), and more held layers by 0.02 eV (1.1%), where the percentages are of those energies' mean size.", "method": "Plane-wave PAW DFT. rev-vdW-DF2 made the structures and vibrations, from starts that learned potentials proposed, and r²SCAN+rVV10, optB88-vdW and RPBE are single points on those structures. optB88-vdW is close kin to rev-vdW-DF2, so their agreement shows little, and RPBE has no dispersion, so it binds large fragments too weakly. A star marks what is adsorbed. Each fragment is alone in its cell on a clean face, where a film that grows is crowded and rough. Energies are electronic, with no zero-point energy unless they say so. The slab is Rh80, with its lowest 48 atoms held, in a cell of 1.16 nm² by 25 Å, with a dipole correction. Its k-mesh is 2×2 shifted for structures and 3×3 for energies, which are extrapolated from a Gaussian smearing of 0.2 eV. Each energy had a search for lower electronic states. rev-vdW-DF2's also tested for a magnet, and the other methods have spin only where it found one. Free molecules and solids were relaxed in rev-vdW-DF2 too, in cells and meshes of their own, and each method has one cutoff for them and the slab. Atoms count as bonded within 1.22 times the sum of their covalent radii plus 0.1 Å, and hollows of different stacking aren't told apart. Wavenumbers are with the slab held still, so by the reduced mass the stretch of a bond to one of its atoms is too low, by up to about half where that atom is much the lighter.", "search": "The learned potential PET-MAD relaxed 40 starts, which were made by docking it at random sites. Another learned potential relaxed 96 more starts. DFT relaxed 2 of the proposed structures.", "known_errors": ["Against 9 binding energies of H, O and small molecules on Ru, Rh and Ir, derived from measurements, the mean absolute error was 0.33 eV (29% of the mean size) in rev-vdW-DF2, 0.49 (43%) in r²SCAN+rVV10, 0.33 (29%) in optB88-vdW and 0.29 (25%) in RPBE. In rev-vdW-DF2, all of them were too strong. RPBE's error is mostly that of NH₃ and two alkanes, which it binds too weakly or not at all. In rev-vdW-DF2, 7 differences between them of over 0.2 eV (0.61 on average) were 25% off, and 100% had the right sign. So rev-vdW-DF2 missed our pass mark (0.2 eV and 25%, with differences under 50% off and 85% right in sign). Trends between faces are barely tested. No measured case had a halogen, a precursor or a large ligand, or was on Mo or a compound.", "A random 75 early fragments were searched again, about three times as hard and from another seed. In rev-vdW-DF2 that found a state over 0.1 eV lower (3% of a mean formation energy) in 6 of them, by at most 0.8 eV. The larger ones among them had had about 50 to 65 starts on PET-MAD, where later ones have 112."], "first_starts_that_became_something_else_on_PET-MAD": {"SiF* + 2 H*": 39, "SiHF* + H*": 1}, "outcome": "No minimum was found in which it stays whole. In rev-vdW-DF2 the lowest of its starts relaxed to SiF* + 2 H*.", "run_times": ["a search for a fragment's poses with the learned potential PET-MAD (84 atoms): 222 s on 16 vCPUs (Intel Xeon).", "relaxations with a learned potential, and not DFT (84 atoms): 19 s on one shared H100.", "rev-vdW-DF2 relaxation of a slab, 3 runs (80 to 84 atoms): 67 to 267 s each on 16 vCPUs (Intel Xeon).", "rev-vdW-DF2 single point on a slab, with a search for lower electronic states, 2 runs (80 atoms): 36 to 509 s each on 16 vCPUs (AMD EPYC).", "r²SCAN+rVV10 single point on a slab, with a search for lower electronic states (80 atoms): 157 s on 16 vCPUs (AMD EPYC).", "optB88-vdW single point on a slab, with a search for lower electronic states (80 atoms): 129 s on 16 vCPUs (Intel Xeon).", "RPBE single point on a slab, with a search for lower electronic states (80 atoms): 153 s on 16 vCPUs (Intel Xeon)."]}